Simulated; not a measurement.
{"formula": "Sc5CoAg2", "space_group": "Pbam", "property": "orbital make-up of the electronic states", "method": {"name": "r²SCAN, with Löwdin's projections of the states", "program": "our DFT code", "known_error": "In our tests on 61 crystals, our DFT code and VASP agreed within 0.05 eV on a centre and 1 point on a share nine times in ten, but another choice of orbitals often changes a share by 10 to 60% of itself, and typically moves a centre by 0.1 eV, or by 0.3 for an early metal's d and 0.7 for a metal's p."}, "notes": ["Our DFT code projects the states on free atoms' orbitals, made orthogonal by Löwdin's method, and our own script averages over energy, so counts and shares are approximate.", "A shell's centre is the mean energy of the middle 80% of its filled states, over all its element's atoms, and its marks are the means around their 10% and 90% points. Its count includes its share of the bonds, so a formally empty shell has one too.", "Energies are from the Fermi level, and states are counted down to −12 eV, or −17 for Sc 3d. A shell may have gaps between its marks, so its centre is a mean and needn't be a level. Weight in a distant band can pull a mark far out, and the centre too.", "Densities of states are of both spins, and are converged to about 5%, except beside narrow peaks and in dips. Those at the Fermi level are averaged over about 0.1 eV, so beside a steep edge they take in its tail.", "The rest of the states lies in shells that aren't named, such as most elements' outer s, or in no orbital, as between the atoms. Most metals' empty p shells aren't projected on, so their neighbours' counts and shares take in part of that weight.", "The d shell of Sc is wide enough to take in part of the neighbours' states, so its weight in the filled states and at the Fermi level can be too high.", "The remaining notes are on the crystal's structure and ground state.", "r²SCAN puts the magnetic metals Cr, Fe and Co too low in energy beside many of their compounds, so one that has been made can seem unstable, most of all where that element is among its competing phases.", "A non-collinear magnetic order, of which none was calculated, may be lower.", "r²SCAN can give a metal moments that are too large, or that the real one lacks, and can choose the wrong order."], "values": {"filled_shells": {"Sc 3d": {"electrons_per_atom": 1.9, "centre_eV": -1.4, "lower_mark_eV": -4.0, "upper_mark_eV": -0.2}, "Co 3d": {"electrons_per_atom": 7.9, "centre_eV": -1.95, "lower_mark_eV": -2.7, "upper_mark_eV": -1.0}, "Ag 4d": {"electrons_per_atom": 9.7, "centre_eV": -5.41, "lower_mark_eV": -5.7, "upper_mark_eV": -5.1}}, "states_at_the_fermi_level_per_eV_per_atom": 0.8, "mean_states_per_eV_per_atom_in_ranges_from_the_fermi_level": {"−1.5 to 0 eV": 0.84, "−0.3 to 0 eV": 0.85, "0 to 0.3 eV": 0.8, "0 to 1.5 eV": 1.15}, "shares_at_the_fermi_level_percent": {"Sc 3d": 69, "Co 3d": 5, "Ag 4d": 2, "the rest": 23}, "states_at_the_fermi_level_per_eV_per_atom_of_its_element": {"Sc 3d": 0.89, "Co 3d": 0.35, "Ag 4d": 0.074}}, "structure": {"cell": {"a": 6.131, "b": 11.121, "c": 4.697}, "sites": [["Sc", "2a", 0, 0, 0], ["Sc", "4g", 0.1346, 0.2883, 0], ["Sc", "4h", 0.1652, 0.5987, 0.5], ["Co", "2c", 0, 0.5, 0], ["Ag", "4h", 0.1159, 0.8583, 0.5]], "relaxed_in": "r²SCAN", "starting_structure": "a calculated one from the Alexandria database"}, "ground_state": {"method": "r²SCAN", "program": "our DFT code", "energy_above_hull_meV_per_atom": 47, "magnetic_order": "ferrimagnetic", "kind_of_order_is_decided_in_this_method": false}, "notes_on_the_results": {"notes": ["Within 1.5 eV of the Fermi level the density of states, per eV and atom and averaged over about 0.1 eV, is highest (1.60) at +0.80 eV. Within 1.5 eV of the Fermi level it is lowest (0.60) at +0.35 eV."]}, "run_times": {"this_property": ["Our DFT code, r²SCAN single point with density of states (16 atoms, 192 k-points, 924-point k-mesh for the density of states, spin-polarised): 3.4 min on 16 vCPUs (Intel Xeon)."]}}